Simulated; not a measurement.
{"formula": "Cr2N", "space_group": "P-31m", "property": "shifts of the vibrations at Γ with pressure", "method": {"name": "harmonic modes at Γ, from force constants by displacements in r²SCAN, in cells with 2% less and more volume, with the shape and atoms relaxed, in the same magnetic order", "program": "The DFT code, with our own scripts for the modes and their slopes", "known_error": "In our only test on a metal, Sb, the slope was nearly twice the measured one, while in 14 insulators without moments, half of 62 measured slopes, all under 10 cm⁻¹ per GPa, were met within 0.4."}, "notes": ["A Grüneisen parameter is −d ln ν/d ln V, and a slope is that times the frequency over the bulk modulus, both at zero pressure and 0 K.", "The magnetic order lowers the symmetry, and so splits some lines. Their means are given.", "In our tests, two codes' Grüneisen parameters differed by up to 0.15 for lines above 170 cm⁻¹, and mostly by up to 0.4 for those from 90 to 150, and none under 90 was compared.", "The k-points can move a metal's low modes far: in our tests a denser mesh raised one by half in one metal, and made a large imaginary one real in another.", "The remaining notes are on the crystal's structure and ground state.", "A real form can lie above another if it is made at high pressure or temperature. DFT can also misrank two forms, as r²SCAN puts rutile above anatase, and hcp Co above bcc.", "r²SCAN can give a metal moments that are too large, or that the real one lacks, and can choose the wrong order.", "r²SCAN puts the magnetic metals Cr, Fe and Co too low in energy beside many of their compounds, so this crystal's energy above the hull may be too high."], "caution": "Some of these results are doubtful; see the notes after them.", "values": {"highest_mode_slope_cm-1_per_GPa": 5.1, "highest_mode_gruneisen_parameter": 1.49, "least_gruneisen_parameter_of_modes_from_50_cm-1": 0.45, "modes": [{"frequency_cm-1": 188, "symmetry": "Eg", "allowed_in": "Raman", "gruneisen_parameter": 0.84, "slope_cm-1_per_GPa": 0.9, "kinetic_energy_and_motion": "Cr 99%"}, {"frequency_cm-1": 206, "symmetry": "Eu", "allowed_in": "infrared", "gruneisen_parameter": 0.93, "slope_cm-1_per_GPa": 1.1, "kinetic_energy_and_motion": "Cr 95%"}, {"frequency_cm-1": 230, "symmetry": "A1g", "allowed_in": "Raman", "gruneisen_parameter": 1.02, "slope_cm-1_per_GPa": 1.3, "kinetic_energy_and_motion": "Cr 100%"}, {"frequency_cm-1": 238, "symmetry": "A2u", "allowed_in": "infrared", "gruneisen_parameter": 0.45, "slope_cm-1_per_GPa": 0.6, "kinetic_energy_and_motion": "Cr 92%"}, {"frequency_cm-1": 244, "symmetry": "A2g", "allowed_in": "neither Raman nor infrared", "gruneisen_parameter": 1.03, "slope_cm-1_per_GPa": 1.4, "kinetic_energy_and_motion": "Cr 92%"}, {"frequency_cm-1": 251, "symmetry": "Eg", "allowed_in": "Raman", "gruneisen_parameter": 1.6, "slope_cm-1_per_GPa": 2.3, "kinetic_energy_and_motion": "Cr 98%"}, {"frequency_cm-1": 274, "symmetry": "Eu", "allowed_in": "infrared", "gruneisen_parameter": 1.55, "slope_cm-1_per_GPa": 2.4, "kinetic_energy_and_motion": "Cr 91%"}, {"frequency_cm-1": 290, "symmetry": "Eg", "allowed_in": "Raman", "gruneisen_parameter": 1.33, "slope_cm-1_per_GPa": 2.2, "kinetic_energy_and_motion": "Cr 96%"}, {"frequency_cm-1": 332, "symmetry": "A1u", "allowed_in": "neither Raman nor infrared", "gruneisen_parameter": 1.29, "slope_cm-1_per_GPa": 2.4, "kinetic_energy_and_motion": "Cr 100%"}, {"frequency_cm-1": 406, "symmetry": "A1g", "allowed_in": "Raman", "gruneisen_parameter": 1.41, "slope_cm-1_per_GPa": 3.2, "kinetic_energy_and_motion": "Cr 100%"}, {"frequency_cm-1": 508, "symmetry": "A2u", "allowed_in": "infrared", "gruneisen_parameter": 1.99, "slope_cm-1_per_GPa": 5.7, "kinetic_energy_and_motion": "N 99%; stretches Cr–N"}, {"frequency_cm-1": 532, "symmetry": "Eu", "allowed_in": "infrared", "gruneisen_parameter": 1.85, "slope_cm-1_per_GPa": 5.5, "kinetic_energy_and_motion": "N 89%; stretches Cr–N"}, {"frequency_cm-1": 540, "symmetry": "A2g", "allowed_in": "neither Raman nor infrared", "gruneisen_parameter": 1.79, "slope_cm-1_per_GPa": 5.4, "kinetic_energy_and_motion": "N 92%; stretches Cr–N"}, {"frequency_cm-1": 580, "symmetry": "Eu", "allowed_in": "infrared", "gruneisen_parameter": 1.83, "slope_cm-1_per_GPa": 6.0, "kinetic_energy_and_motion": "N 85%, Cr 15%; stretches Cr–N"}, {"frequency_cm-1": 588, "symmetry": "A2u", "allowed_in": "infrared", "gruneisen_parameter": 1.93, "slope_cm-1_per_GPa": 6.4, "kinetic_energy_and_motion": "N 80%, Cr 20%; stretches Cr–N"}, {"frequency_cm-1": 609, "symmetry": "Eg", "allowed_in": "Raman", "gruneisen_parameter": 1.49, "slope_cm-1_per_GPa": 5.1, "kinetic_energy_and_motion": "N 93%; stretches Cr–N"}], "bulk_modulus_GPa": 178, "percent_change_of_axes_for_1_percent_of_volume": {"a": 0.36, "c": 0.28}}, "measured": ["Measured: bulk modulus 275 GPa.", "Measured: bulk modulus 275 GPa (powder, synchrotron X-ray diffraction in a diamond anvil cell)."], "structure": {"cell": {"a": 4.852, "c": 4.534}, "sites": [["Cr", "6k", 0.3353, 0, 0.2454], ["N", "1a", 0, 0, 0], ["N", "2d", "1/3", "2/3", 0.5]], "relaxed_in": "r²SCAN", "starting_structure": "a measured one from the Crystallography Open Database"}, "ground_state": {"method": "r²SCAN", "program": "dft", "energy_above_hull_meV_per_atom": 138, "magnetic_order": "antiferromagnetic"}, "notes_on_the_results": {"notes": ["In frozen waves, with the same functional and other k-points, the mode nearest to the one at 238 cm⁻¹ lies at 228, so that frequency is doubtful.", "If it's really a metal, free electrons largely hide the infrared lines.", "A separate calculation of its harmonic spectrum, by frozen waves, found no imaginary mode at its own wavevectors.", "The remaining notes are on the crystal's structure and ground state.", "Another structure of this formula, one built by analogy with a form of Mn₂N, in space group Pbcn, lies 11 meV per atom below the crystal.", "In its magnetic order, a distortion strains the crystal by up to 1.1% and shifts atoms by up to 0.08 Å, which is averaged out in the structure that is given."]}, "run_times": {"this_property": ["r²SCAN relaxation in a fixed cell, 7 runs (18 atoms, 480 k-points, spin-polarised): from 31 s (1 step) to 2.2 min (5 steps) on 16 vCPUs, summing to 8.2 min.", "r²SCAN finite-difference Γ-point phonons with their ground state, 3 runs (18 atoms, 480 k-points, spin-polarised): 53 to 56 min each on 16 vCPUs (AMD EPYC), summing to 2.7 h.", "Together these used 46 vCPU-hours."]}}